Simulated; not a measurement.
{"material": "P6₃/mmc Zr(0001) on Im-3m Mo(110)", "family": "joints between two conductors", "design": {"substrate": "Mo", "film": "Zr", "fit": 1}, "method": "One abrupt interface between two stoichiometric slabs in vacuum, at 0 K, with the film strained to the substrate. Indices are on the axes of each space group's standard setting. Each crystal was relaxed beforehand in r²SCAN+rVV10 in VASP. The learned potential PET-MAD ranked its faces and endings, and with D3 chose the arrangement, and but for magnetic metals and some other magnets set the film's thinning and inner displacements and each slab's far face, which DFT holds as they are. r²SCAN+rVV10 in our DFT code (PAW, 480 eV, dipole correction) relaxed up to 6 Å on each side of the interface, and the same atoms of each slab alone, for up to three pairs of endings. The values are those of the pair with the highest work of separation less the cost of its two cuts, which is the potential's less what the bare slabs gain in DFT.", "check_against_measurements": {"summary": "The works were compared with published values for 30 pairs. The 6 pairs of solid elements, whose values rest on estimated surface energies, were 0.27 J/m² off (root mean square), but the 24 of a metal on a carbide, nitride or boride, mostly measured as liquid drops and then raised by 28% (the median by which the solid metals' calculated surface energies exceed their liquids' measured surface tensions), were 1.3 J/m² too high on average, and their differences hardly beat predicting none (1.15 against 1.26 J/m²). The work functions of 41 faces, nearly all of elements, were 0.31 eV off, and 0.11 eV too low on average. Works between other compounds, and the distance, are unchecked. About a fifth of the library was added after this comparison: most of its magnets, ordered alloys and semimetals, every crystal of over 24 atoms, and those with Pr, Nd or a noble gas.", "properties": {"work of separation": {"bar": "missed, with an error in a change of 1.18 J/m², against a bar of 0.45 and 1.44 for predicting no change", "least_change_taken_as_resolved": "1.45 J/m²"}, "contact potential": {"bar": "missed, with an error in a change of 0.41 eV, against a bar of 0.30 and 0.82 for predicting no change", "least_change_taken_as_resolved": "0.45 eV"}}}, "warnings": ["Nothing tests how far the two crystals would react in time, or whether this interface could be grown. Other faces, endings or oxygen contents can give very different values."], "substrate": {"formula": "Mo", "space_group": "Im-3m", "lattice_lengths_A": [3.149, 3.149, 3.149], "face": "(110)", "cells_in_the_ending": 1, "outer_planes_before_relaxing": "Mo, Mo at 2.2 Å", "bare_work_function_eV": 4.67}, "film": {"formula": "Zr", "space_group": "P6_3/mmc", "lattice_lengths_A": [3.236, 3.236, 5.14], "face": "(0001)", "cells_in_the_ending": 1, "outer_planes_before_relaxing": "Zr, Zr at 2.6 Å", "note": "The lattice lengths are the unstrained crystal's, and the bare levels the strained film's.", "bare_work_function_eV": 4.43}, "fit": "5 cells of Zr(0001) on 6 of Mo(110), with [1-100] along [1-1-1], in 42.1 Å² and 61 atoms; the film is strained by −2.7% and −4.7% in the plane and +2.6% along its normal", "values": {"work_of_separation_J_per_m2": 4.55, "shortest_distance_across_A": 2.64, "contact_potential_eV": -0.24}, "standard_errors": {}, "definitions": {"work_of_separation_J_per_m2": "The energy to part the interface into two relaxed slabs, with the film still strained.", "shortest_distance_across_A": "The shortest distance between an atom of the substrate and one of the film.", "contact_potential_eV": "The film's work function less the substrate's, on the bare faces that join."}, "search": ["the learned potential PET-MAD, with D3's dispersion, relaxed 32 placings, and has a work of separation of 4.88 J/m² for this one", "Zr ends, before relaxing and in one cell of its face, in Zr, Zr at 2.6 Å"], "other_endings": [], "bonding": "shortest distance across 2.64 Å (Zr–Mo, the film's atom first); contacts within 1.17 times their covalent radii and 0.7 Å of both atoms' shortest: Zr–Mo 28.5 per nm² at 2.64–3.36 Å", "structure": {"cell_A": [[5.454, 0.0, 0.0], [-2.727, 7.713, 0.0], [0.0, 0.0, 38.4]], "symbols": "Mo Mo Mo Mo Mo Mo Mo Mo Mo Mo Mo Mo Mo Mo Mo Mo Mo Mo Mo Mo Mo Mo Mo Mo Mo Mo Mo Mo Mo Mo Mo Mo Mo Mo Mo Mo Zr Zr Zr Zr Zr Zr Zr Zr Zr Zr Zr Zr Zr Zr Zr Zr Zr Zr Zr Zr Zr Zr Zr Zr Zr", "substrate_atoms": 36, "positions_from_the_learned_potential_A": [[0.91, 1.29, 7.26], [2.73, 7.71, 9.38], [0.91, 1.29, 11.61], [2.73, 7.71, 13.81], [0.89, 1.31, 16.05], [5.39, 0.05, 18.23], [-0.0, 3.86, 7.26], [4.54, 2.57, 9.38], [0.0, 3.86, 11.61], [4.54, 2.57, 13.83], [0.01, 3.86, 16.03], [-0.89, 2.57, 18.29], [-0.91, 6.43, 7.26], [3.64, 5.14, 9.38], [-0.91, 6.43, 11.61], [3.63, 5.14, 13.82], [-0.92, 6.43, 16.05], [-1.77, 5.08, 18.22], [3.63, 1.29, 7.26], [-0.0, 7.71, 9.38], [3.64, 1.29, 11.61], [2.72, 0.0, 13.83], [3.63, 1.28, 16.03], [-0.11, 7.68, 18.22], [2.73, 3.86, 7.26], [1.82, 2.57, 9.38], [2.73, 3.86, 11.61], [1.82, 2.57, 13.82], [2.75, 3.83, 16.06], [1.82, 2.56, 18.28], [1.82, 6.43, 7.26], [0.91, 5.14, 9.38], [1.82, 6.43, 11.61], [0.91, 5.14, 13.83], [1.82, 6.42, 16.05], [1.01, 5.21, 18.24], [3.19, 6.32, 31.14], [-1.23, 4.79, 28.66], [-2.18, 6.34, 26.0], [-1.22, 4.8, 23.42], [-2.15, 6.35, 20.69], [0.46, 1.7, 31.14], [1.5, 0.17, 28.66], [0.55, 1.71, 26.0], [1.54, 0.16, 23.37], [0.6, 1.62, 20.71], [3.19, 0.15, 31.14], [1.5, 6.34, 28.66], [3.27, 0.17, 26.0], [1.53, 6.33, 23.33], [3.39, 0.26, 20.73], [0.46, 4.78, 31.14], [1.5, 3.25, 28.66], [0.55, 4.8, 26.0], [1.51, 3.24, 23.39], [0.38, 4.67, 20.75], [3.19, 3.24, 31.14], [4.23, 1.71, 28.66], [3.27, 3.26, 26.0], [4.26, 1.72, 23.36], [3.14, 3.37, 20.73]], "relaxed_positions_A": [[0.91, 1.29, 7.26], [2.73, 7.71, 9.38], [0.91, 1.29, 11.61], [2.73, 7.71, 13.83], [0.89, 1.31, 16.05], [5.38, 0.05, 18.22], [-0.0, 3.86, 7.26], [4.54, 2.57, 9.38], [0.0, 3.86, 11.61], [4.54, 2.57, 13.83], [0.01, 3.86, 16.03], [-0.89, 2.58, 18.28], [-0.91, 6.43, 7.26], [3.64, 5.14, 9.38], [-0.91, 6.43, 11.61], [3.63, 5.15, 13.83], [-0.9, 6.44, 16.06], [-1.77, 5.08, 18.23], [3.63, 1.29, 7.26], [0.0, 7.71, 9.38], [3.64, 1.29, 11.61], [2.73, 0.0, 13.84], [3.62, 1.29, 16.02], [-0.15, 7.69, 18.23], [2.73, 3.86, 7.26], [1.82, 2.57, 9.38], [2.73, 3.86, 11.61], [1.82, 2.57, 13.83], [2.74, 3.84, 16.06], [1.81, 2.58, 18.28], [1.82, 6.43, 7.26], [0.91, 5.14, 9.38], [1.82, 6.43, 11.61], [0.91, 5.14, 13.84], [1.81, 6.43, 16.06], [1.04, 5.2, 18.24], [3.14, 6.29, 31.19], [-1.28, 4.76, 28.71], [-2.23, 6.31, 26.04], [-1.21, 4.8, 23.41], [-2.09, 6.35, 20.74], [0.41, 1.67, 31.19], [1.45, 0.14, 28.71], [0.5, 1.68, 26.04], [1.55, 0.16, 23.39], [0.61, 1.61, 20.75], [3.14, 0.12, 31.19], [1.45, 6.31, 28.71], [3.22, 0.14, 26.04], [1.54, 6.34, 23.28], [3.38, 0.25, 20.73], [0.41, 4.75, 31.19], [1.45, 3.22, 28.71], [0.5, 4.77, 26.04], [1.51, 3.23, 23.39], [0.38, 4.63, 20.78], [3.14, 3.21, 31.19], [4.18, 1.68, 28.71], [3.22, 3.23, 26.04], [4.26, 1.72, 23.31], [3.14, 3.35, 20.76]], "largest_force_eV_per_A": 0.061}, "run_times": ["structure search with the learned potential PET-MAD and D3 (61 atoms): 74 s on 16 vCPUs (AMD EPYC).", "r²SCAN+rVV10 relaxation of a slab in our DFT code, 3 runs (25 to 61 atoms): 20 to 284 s each on 16 vCPUs (AMD EPYC, Intel Xeon).", "r²SCAN+rVV10 single point of a slab in our DFT code, 3 runs (25 to 61 atoms): 14 to 124 s each on 16 vCPUs (AMD EPYC, Intel Xeon)."]}